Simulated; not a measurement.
{"formula": "ScFe4P2", "space_group": "P4_2/mnm", "property": "shifts of the vibrations at Γ with pressure", "method": {"name": "harmonic modes at Γ, from force constants by displacements in r²SCAN, in cells with 2% less and more volume, with the shape and atoms relaxed, in the same magnetic order", "program": "The DFT code, with our own scripts for the modes and their slopes", "known_error": "In our only test on a metal, Sb, the slope was nearly twice the measured one, while in 14 insulators without moments, half of 62 measured slopes, all under 10 cm⁻¹ per GPa, were met within 0.4."}, "notes": ["A Grüneisen parameter is −d ln ν/d ln V, and a slope is that times the frequency over the bulk modulus, both at zero pressure and 0 K.", "In our tests, two codes' Grüneisen parameters differed by up to 0.15 for lines above 170 cm⁻¹, and mostly by up to 0.4 for those from 90 to 150, and none under 90 was compared. For a line near 90 cm⁻¹ that pressure softens fast, they were −5.9 and −4.4.", "In our tests on 20 non-magnetic metals in r²SCAN, 1.5 times the k-points along each axis changed the highest line's Grüneisen parameter by 3% or less in 18, and by 10 and 14% in the other two.", "The k-points can move a metal's low modes far: in our tests a denser mesh raised one by half in one metal, and made a large imaginary one real in another.", "The remaining notes are on the crystal's structure and ground state.", "r²SCAN puts the magnetic metals Cr, Fe and Co too low in energy beside many of their compounds, so one that has been made can seem unstable, most of all where that element is among its competing phases.", "r²SCAN can give a metal moments that are too large, or that the real one lacks, and can choose the wrong order."], "caution": "Some of these results are doubtful; see the notes after them.", "structure": {"cell": {"a": 7.197, "c": 3.529}, "sites": [["Sc", "2a", 0, 0, 0], ["Fe", "8i", 0.1611, 0.5863, 0], ["P", "4f", 0.2914, 0.2914, 0]], "relaxed_in": "r²SCAN", "starting_structure": "a calculated one from the Materials Project"}, "values": {"highest_mode_slope_cm-1_per_GPa": 4.0, "highest_mode_gruneisen_parameter": 1.22, "least_gruneisen_parameter_of_modes_from_50_cm-1": null, "modes": [{"frequency_cm-1": 117, "symmetry": "B1g", "allowed_in": "Raman", "gruneisen_parameter": null, "slope_cm-1_per_GPa": null, "kinetic_energy_and_motion": "Fe 77%, P 23%"}, {"frequency_cm-1": 127, "symmetry": "Eg", "allowed_in": "Raman", "gruneisen_parameter": 2.0, "slope_cm-1_per_GPa": 1.9, "kinetic_energy_and_motion": "Fe 81%, P 19%"}, {"frequency_cm-1": 130, "symmetry": "Eu", "allowed_in": "infrared", "gruneisen_parameter": 1.9, "slope_cm-1_per_GPa": 1.9, "kinetic_energy_and_motion": "Fe 71%"}, {"frequency_cm-1": 142, "symmetry": "B1g", "allowed_in": "Raman", "gruneisen_parameter": 1.4, "slope_cm-1_per_GPa": 1.5, "kinetic_energy_and_motion": "Fe 92%"}, {"frequency_cm-1": 146, "symmetry": "A1g", "allowed_in": "Raman", "gruneisen_parameter": 1.6, "slope_cm-1_per_GPa": 1.9, "kinetic_energy_and_motion": "Fe 66%, P 34%"}, {"frequency_cm-1": 157, "symmetry": "Eu", "allowed_in": "infrared", "gruneisen_parameter": 1.1, "slope_cm-1_per_GPa": 1.3, "kinetic_energy_and_motion": "Fe 56%, Sc 35%"}, {"frequency_cm-1": 181, "symmetry": "B1u", "allowed_in": "neither Raman nor infrared", "gruneisen_parameter": 1.87, "slope_cm-1_per_GPa": 2.6, "kinetic_energy_and_motion": "Sc 95%"}, {"frequency_cm-1": 181, "symmetry": "A2g", "allowed_in": "neither Raman nor infrared", "gruneisen_parameter": 0.98, "slope_cm-1_per_GPa": 1.4, "kinetic_energy_and_motion": "Fe 95%"}, {"frequency_cm-1": 182, "symmetry": "A1u", "allowed_in": "neither Raman nor infrared", "gruneisen_parameter": 1.6, "slope_cm-1_per_GPa": 2.2, "kinetic_energy_and_motion": "Fe 100%"}, {"frequency_cm-1": 190, "symmetry": "Eu", "allowed_in": "infrared", "gruneisen_parameter": 1.57, "slope_cm-1_per_GPa": 2.3, "kinetic_energy_and_motion": "Sc 75%, Fe 18%"}, {"frequency_cm-1": 194, "symmetry": "A2u", "allowed_in": "infrared", "gruneisen_parameter": 1.87, "slope_cm-1_per_GPa": 2.8, "kinetic_energy_and_motion": "Sc 85%, Fe 15%"}, {"frequency_cm-1": 194, "symmetry": "Eu", "allowed_in": "infrared", "gruneisen_parameter": 2.13, "slope_cm-1_per_GPa": 3.2, "kinetic_energy_and_motion": "Fe 52%, Sc 43%"}, {"frequency_cm-1": 198, "symmetry": "B2g", "allowed_in": "Raman", "gruneisen_parameter": 1.34, "slope_cm-1_per_GPa": 2.1, "kinetic_energy_and_motion": "Fe 87%"}, {"frequency_cm-1": 201, "symmetry": "B1u", "allowed_in": "neither Raman nor infrared", "gruneisen_parameter": 1.33, "slope_cm-1_per_GPa": 2.1, "kinetic_energy_and_motion": "Fe 72%, P 25%"}, {"frequency_cm-1": 204, "symmetry": "Eg", "allowed_in": "Raman", "gruneisen_parameter": 1.61, "slope_cm-1_per_GPa": 2.5, "kinetic_energy_and_motion": "Fe 100%"}, {"frequency_cm-1": 245, "symmetry": "A1g", "allowed_in": "Raman", "gruneisen_parameter": 0.98, "slope_cm-1_per_GPa": 1.9, "kinetic_energy_and_motion": "Fe 72%, P 28%"}, {"frequency_cm-1": 255, "symmetry": "Eu", "allowed_in": "infrared", "gruneisen_parameter": 0.94, "slope_cm-1_per_GPa": 1.9, "kinetic_energy_and_motion": "Fe 92%"}, {"frequency_cm-1": 256, "symmetry": "B2u", "allowed_in": "neither Raman nor infrared", "gruneisen_parameter": 1.35, "slope_cm-1_per_GPa": 2.7, "kinetic_energy_and_motion": "Fe 100%"}, {"frequency_cm-1": 258, "symmetry": "A2g", "allowed_in": "neither Raman nor infrared", "gruneisen_parameter": 1.36, "slope_cm-1_per_GPa": 2.7, "kinetic_energy_and_motion": "Fe 100%"}, {"frequency_cm-1": 258, "symmetry": "B2g", "allowed_in": "Raman", "gruneisen_parameter": 1.17, "slope_cm-1_per_GPa": 2.3, "kinetic_energy_and_motion": "P 52%, Fe 48%"}, {"frequency_cm-1": 293, "symmetry": "B2g", "allowed_in": "Raman", "gruneisen_parameter": 1.1, "slope_cm-1_per_GPa": 2.5, "kinetic_energy_and_motion": "Fe 65%, P 35%"}, {"frequency_cm-1": 293, "symmetry": "Eu", "allowed_in": "infrared", "gruneisen_parameter": 1.44, "slope_cm-1_per_GPa": 3.3, "kinetic_energy_and_motion": "P 69%, Sc 16%, Fe 16%"}, {"frequency_cm-1": 328, "symmetry": "A1g", "allowed_in": "Raman", "gruneisen_parameter": 1.43, "slope_cm-1_per_GPa": 3.6, "kinetic_energy_and_motion": "Fe 62%, P 38%; stretches Fe–P"}, {"frequency_cm-1": 351, "symmetry": "A2g", "allowed_in": "neither Raman nor infrared", "gruneisen_parameter": 0.86, "slope_cm-1_per_GPa": 2.3, "kinetic_energy_and_motion": "P 95%; stretches Fe–P"}, {"frequency_cm-1": 384, "symmetry": "A2u", "allowed_in": "infrared", "gruneisen_parameter": 1.68, "slope_cm-1_per_GPa": 5.0, "kinetic_energy_and_motion": "P 81%, Fe 17%; stretches Fe–P"}, {"frequency_cm-1": 390, "symmetry": "Eg", "allowed_in": "Raman", "gruneisen_parameter": 1.56, "slope_cm-1_per_GPa": 4.7, "kinetic_energy_and_motion": "P 81%, Fe 19%; stretches Fe–P"}, {"frequency_cm-1": 402, "symmetry": "Eu", "allowed_in": "infrared", "gruneisen_parameter": 1.12, "slope_cm-1_per_GPa": 3.5, "kinetic_energy_and_motion": "P 72%, Fe 28%; stretches Fe–P"}, {"frequency_cm-1": 410, "symmetry": "B1u", "allowed_in": "neither Raman nor infrared", "gruneisen_parameter": 1.52, "slope_cm-1_per_GPa": 4.8, "kinetic_energy_and_motion": "P 74%, Fe 23%; stretches Fe–P"}, {"frequency_cm-1": 424, "symmetry": "B1g", "allowed_in": "Raman", "gruneisen_parameter": 1.22, "slope_cm-1_per_GPa": 4.0, "kinetic_energy_and_motion": "P 68%, Fe 32%; stretches Fe–P"}], "bulk_modulus_GPa": 129, "percent_change_of_axes_for_1_percent_of_volume": {"a": 0.43, "c": 0.15}}, "ground_state": {"method": "r²SCAN", "program": "dft", "energy_above_hull_meV_per_atom": 19, "magnetic_order": "ferromagnetic"}, "notes_on_the_results": {"notes": ["The line at 117 cm⁻¹ moves too unevenly on the two sides to have a single slope. Squeezing and stretching give Grüneisen parameters of −2.60 and −1.13. Any other figure for such a line is the mean of the two sides', and counts as no value.", "If it's really a metal, free electrons largely hide the infrared lines.", "A separate calculation of its harmonic spectrum, by frozen waves, found no imaginary mode at its own wavevectors."]}, "run_times": {"this_property": ["r²SCAN relaxation in a fixed cell, 7 runs (14 atoms, 504 k-points, spin-polarised): from 17 s (1 step) to 33 s (4 steps) on 16 vCPUs, summing to 2.7 min.", "r²SCAN finite-difference Γ-point phonons with their ground state, 3 runs (14 atoms, 504 k-points, spin-polarised): 12 min each on 16 vCPUs (AMD EPYC), summing to 36 min.", "Together these used 10 vCPU-hours."]}}